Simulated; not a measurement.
{"formula": "TiRuOsSi", "space_group": "F-43m", "property": "Bader charges", "method": {"name": "r²SCAN, with Bader's analysis of the density", "program": "our DFT code", "known_error": "In our tests on over 100 crystals, our DFT code's and VASP's mean charges of an element differed by 0.01 e in the median, and by about 0.3 e at most, in perchlorates, where our DFT code's match a calculation with all the electrons."}, "notes": ["A Bader charge is not an oxidation state: in a salt it's usually smaller, and in an alloy it also counts how the atoms share the space.", "Our own script averages the atoms' charges, and gives any maximum of the density on a bond between two like atoms of a non-metal or metalloid to those atoms.", "The values leave out spin–orbit coupling.", "The remaining notes are on the crystal's structure and ground state.", "In an intermetallic compound, boride, carbide or silicide of a transition metal, the gap in r²SCAN can be too wide as well as too narrow."], "structure": {"cell": {"a": 5.983}, "sites": [["Ti", "4a", 0, 0, 0], ["Ru", "4c", 0.25, 0.25, 0.25], ["Os", "4d", 0.75, 0.75, 0.75], ["Si", "4b", 0.5, 0.5, 0.5]], "relaxed_in": "r²SCAN", "starting_structure": "a calculated one from the Open Quantum Materials Database"}, "values": {"mean_charges_e": {"Ti": 1.49, "Ru": -0.72, "Os": -1.28, "Si": 0.51}, "mean_basin_volumes_Å3": {"Ti": 8.2, "Ru": 15.8, "Os": 18.6, "Si": 10.9}}, "ground_state": {"method": "r²SCAN", "program": "our DFT code", "energy_above_hull_meV_per_atom": 0, "magnetic_order": "none"}, "run_times": {"this_property": ["Our DFT code, r²SCAN single point with Bader charges (4 atoms, 16×16×16 k-mesh): 12 s on 4 vCPUs (Intel Xeon)."]}}